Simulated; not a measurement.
{"series": "Capture at the levels of Hf_Al–Si_Al in wurtzite AlN", "what_changes": "the charge", "about": "These values are gathered from the members' own records, and the series may have further members that aren't given here. A pair of members is compared in the methods that have both. The methods disagree on it if two put it in opposite orders, each by more than any stated margin, and it's otherwise too close to tell if one is within that margin. Signs are counted likewise. A percentage is null where the mean size is within the margin. Agreement between methods doesn't show that they're right.", "quantities": [{"quantity": "the level above the valence band, in eV", "methods_and_checks": ["DFT, in supercells of 120 to 224 sites, with the screened hybrid HSE06, r²SCAN with 1/ε∞ of exact exchange (DD-r²SCAN), the middle-range hybrid HISS and plain r²SCAN. Each has its own band edges and its own curves, along the line between the two charges' minima. A small v is a vacancy. HSE06's levels passed their lab check, missing 55 measured ones, mostly in Si, Ge and GaN, by 0.13 eV on average (10% of the gap), while HISS's and r²SCAN's failed it. HSE06's differences within a host missed by 0.14 eV, nearly their own mean size, its only three in oxides were about 0.4 eV too shallow, and no gate oxide or silicon nitride was checked."], "members": [{"member": "(+2/+1)", "note": "Its own record has further notes.", "HSE06": 4.32, "DD-r²SCAN": 4.85, "HISS": 4.86, "r²SCAN": 3.76}, {"member": "(+1/0)", "note": "Its own record has further notes.", "HSE06": 4.6, "DD-r²SCAN": 5.22, "HISS": 5.2, "r²SCAN": 4.08}, {"member": "(-1/-2)", "HSE06": 5.39, "DD-r²SCAN": 6.01, "HISS": 6.02, "r²SCAN": 4.85}], "agreement": {"margin": 0.03, "all methods": {"on_each_member's_sign": {"agree": 3, "disagree": 0}, "on_each_pair's_order": {"agree": 3, "disagree": 0}}, "DD-r²SCAN against HSE06": {"on_each_member's_sign": {"agree": 3, "disagree": 0}, "on_each_pair's_order": {"agree": 3, "disagree": 0}, "mean_difference": 0.59, "mean_absolute_difference_as_percent_of_the_mean_size": 12.4, "mean_absolute_difference_in_changes_between_members_as_percent_of_their_mean_size": 8.4}, "HISS against HSE06": {"on_each_member's_sign": {"agree": 3, "disagree": 0}, "on_each_pair's_order": {"agree": 3, "disagree": 0}, "mean_difference": 0.59, "mean_absolute_difference_as_percent_of_the_mean_size": 12.4, "mean_absolute_difference_in_changes_between_members_as_percent_of_their_mean_size": 8.4}, "r²SCAN against HSE06": {"on_each_member's_sign": {"agree": 3, "disagree": 0}, "on_each_pair's_order": {"agree": 3, "disagree": 0}, "mean_difference": -0.54, "mean_absolute_difference_as_percent_of_the_mean_size": 11.3, "mean_absolute_difference_in_changes_between_members_as_percent_of_their_mean_size": 3.7}}}, {"quantity": "the mean of the two charges' relaxation energies, in eV", "methods_and_checks": ["DFT, in supercells of 120 to 224 sites, with the screened hybrid HSE06, r²SCAN with 1/ε∞ of exact exchange (DD-r²SCAN), the middle-range hybrid HISS and plain r²SCAN. Each has its own band edges and its own curves, along the line between the two charges' minima. A small v is a vacancy. These missed their lab check: 20 in HSE06, mostly in GaN, were too large by 0.17 eV on average (53% of their mean), as an offset and not a factor, though changes within a host were good to 28%."], "members": [{"member": "(+2/+1)", "note": "Its own record has further notes.", "HSE06": 0.75, "DD-r²SCAN": 0.83, "HISS": 0.81, "r²SCAN": 0.79}, {"member": "(+1/0)", "note": "Its own record has further notes.", "HSE06": 1.27, "DD-r²SCAN": 1.35, "HISS": 1.41, "r²SCAN": 1.24}, {"member": "(-1/-2)", "HSE06": 0.69, "DD-r²SCAN": 0.72, "HISS": 0.74, "r²SCAN": 0.68}], "agreement": {"margin": 0.03, "all methods": {"on_each_member's_sign": {"agree": 3, "disagree": 0}, "on_each_pair's_order": {"agree": 3, "disagree": 0}}, "DD-r²SCAN against HSE06": {"on_each_member's_sign": {"agree": 3, "disagree": 0}, "on_each_pair's_order": {"agree": 3, "disagree": 0}, "mean_difference": 0.0633, "mean_absolute_difference_as_percent_of_the_mean_size": 7.0, "mean_absolute_difference_in_changes_between_members_as_percent_of_their_mean_size": 8.6}, "HISS against HSE06": {"on_each_member's_sign": {"agree": 3, "disagree": 0}, "on_each_pair's_order": {"agree": 3, "disagree": 0}, "mean_difference": 0.0833, "mean_absolute_difference_as_percent_of_the_mean_size": 9.2, "mean_absolute_difference_in_changes_between_members_as_percent_of_their_mean_size": 15.5}, "r²SCAN against HSE06": {"on_each_member's_sign": {"agree": 3, "disagree": 0}, "on_each_pair's_order": {"agree": 3, "disagree": 0}, "mean_difference": 0.0, "mean_absolute_difference_as_percent_of_the_mean_size": 3.0, "mean_absolute_difference_in_changes_between_members_as_percent_of_their_mean_size": 12.1}}}, {"quantity": "the classical barrier to capturing an electron, in eV, where the level is in the gap and the curves give one under 2.5", "methods_and_checks": ["DFT, in supercells of 120 to 224 sites, with the screened hybrid HSE06, r²SCAN with 1/ε∞ of exact exchange (DD-r²SCAN), the middle-range hybrid HISS and plain r²SCAN. Each has its own band edges and its own curves, along the line between the two charges' minima. A small v is a vacancy. These missed their lab check: half of 16 in HSE06 were 0.12 to 2.3 eV where the measured activation energy is under 0.09, so a high one doesn't show that the real capture is slow."], "members": [{"member": "(+2/+1)", "note": "Its own record has further notes. HSE06's, DD-r²SCAN's, HISS's and r²SCAN's rest on an extended curve.", "r²SCAN": 0.08}, {"member": "(+1/0)", "note": "Its own record has further notes.", "HSE06": 0.01, "DD-r²SCAN": 0.01, "HISS": 0.01, "r²SCAN": 0.03}, {"member": "(-1/-2)", "HSE06": 0.08, "DD-r²SCAN": 0.0, "HISS": 0.0}]}]}